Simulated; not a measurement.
{"formula": "C4H3BrN2", "space_group": "P2_1/c", "property": "band gap", "method": {"name": "HSE06, without phonons or spin–orbit coupling, but for the values that name the coupling", "program": "dft", "known_error": "In our tests on crystals of molecules or rare-gas atoms, HSE06's gap was 2 to 4.6 eV narrower than our G₀W₀'s and 3.8 narrower than one measured band gap, though 0.3 above one edge of absorption."}, "notes": ["Coordinates of k are in the reciprocal axes of the conventional cell."], "values": {"band_gap_eV": 4.5, "gap_type": "direct", "valence_top_at": "Γ", "conduction_bottom_at": "Γ", "least_direct_gap_eV": 4.5, "band_gap_with_spin_orbit_eV": 4.5}, "structure": {"cell": {"a": 6.094, "b": 12.438, "c": 6.959, "beta": 115.28}, "sites": [["C", "4e", 0.0069, 0.1854, 0.3577], ["C", "4e", 0.0147, 0.1322, 0.8723], ["C", "4e", 0.2326, 0.6876, 0.1697], ["C", "4e", 0.3381, 0.7131, 0.6725], ["H", "4e", 0.1002, 0.1102, 0.3627], ["H", "4e", 0.1169, 0.0584, 0.8901], ["H", "4e", 0.5232, 0.7071, 0.6885], ["N", "4e", 0.1311, 0.2238, 0.8784], ["N", "4e", 0.213, 0.6223, 0.6513], ["Br", "4e", 0.4175, 0.5611, 0.2097]], "relaxed_in": "r²SCAN+rVV10", "starting_structure": "a measured one from the Crystallography Open Database"}, "ground_state": {"method": "r²SCAN+rVV10", "program": "dft", "energy_above_hull_meV_per_atom": 359, "band_gap_eV": 3.33, "magnetic_order": "none"}, "notes_on_the_results": {"notes": ["The valence bands are as high at a point near k = (0.52, 0, −0.25), to within 0.01 eV.", "Spin–orbit coupling doesn't change the gap in r²SCAN on this structure, and so is taken not to change HSE06's.", "The remaining notes are on the crystal's structure and ground state.", "Its volume ends 5% smaller than in the measured structure from which it began. The calculation leaves out thermal and zero-point expansion."]}, "run_times": {"this_property": ["HSE06 single point with band energies (40 atoms, 12 k-points, bands at 8 k-points): 23 s on 16 vCPUs (AMD EPYC).", "r²SCAN single point (40 atoms, 20 k-points): 15 s on 4 vCPUs (AMD EPYC).", "r²SCAN single point (40 atoms, 108 k-points): 17 s on 16 vCPUs (AMD EPYC).", "r²SCAN single point with band energies, 3 runs (40 atoms, 20 k-points): from 8 s (bands at 38 k-points) to 14 s (bands at 81 k-points) on 16 vCPUs (AMD EPYC), summing to 30 s.", "r²SCAN+SOC single point with band energies (40 atoms, 20 k-points, with a search for the band edges over many further k-points): 26 s on 16 vCPUs (AMD EPYC).", "Together these used 27 vCPU-minutes.", "Of these, the runs added for a study of the band edges with spin–orbit coupling (methods run: r²SCAN, r²SCAN+SOC) used 20 vCPU-minutes.", "A calculation may also rest on runs that weren't added for it."]}}